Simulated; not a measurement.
{"formula": "NaBiF4", "space_group": "P4/mmm", "property": "refractive index and optical absorption", "method": {"name": "r²SCAN with spin–orbit coupling, by independent particles, with the shift that would give HSE06's gap without the coupling, and without excitons, local fields or phonons", "program": "dft", "known_error": "In our tests it missed 15 measured gaps of compounds of Tl, Pb or Bi by 0.4 eV on average, mostly too low, and eight refractive indices were 4% too high."}, "notes": ["Each transition is smeared by 0.1 eV, which limits how well an onset is placed.", "The remaining notes are on the crystal's structure and ground state.", "Without spin–orbit coupling, the gap in r²SCAN of a compound of Pb, Bi or Po can be far wider than the real one, as it is in PbTe and Bi₂Te₃.", "With spin–orbit coupling a gap in r²SCAN is usually too narrow, so it needn't be nearer the real one than the gap without."], "values": {"refractive_index_at_long_wavelengths": 1.68, "electronic_permittivity": 2.84, "refractive_index_at_589_nm": 1.71, "refractive_index_at_589_nm_by_polarisation": {"across c": 1.72, "along c": 1.69}, "birefringence_at_long_wavelengths": 0.03, "birefringence_at_589_nm": 0.033, "abbe_number": 34, "onset_of_direct_absorption_at_1_per_μm_eV": 5.92, "onset_above_band_gap_eV": 1.41, "onset_of_direct_absorption_at_10_per_μm_eV": 5.97, "direct_absorption_at_589_nm_per_μm": 0, "efficiency_of_an_ideal_solar_cell_0.5_μm_thick_by_direct_absorption_percent": 0.0}, "structure": {"cell": {"a": 3.92, "c": 5.537}, "sites": [["Na", "1a", 0, 0, 0], ["Bi", "1d", 0.5, 0.5, 0.5], ["F", "4i", 0, 0.5, 0.2594]], "relaxed_in": "r²SCAN", "starting_structure": "a calculated one, made by putting other elements into a structure from the Materials Project or the Crystallography Open Database and relaxing it with the learned potential PET-OMat"}, "ground_state": {"method": "r²SCAN", "program": "dft", "energy_above_hull_meV_per_atom": 15, "magnetic_order": "none"}, "notes_on_the_results": {"notes": ["Every transition is moved up by 1.05 eV, which without the coupling would make the least direct gap 6.48 eV, as in HSE06. The coupling narrows r²SCAN's least direct gap by 0.57 eV, to 4.87 eV, which the shift makes 5.92 eV. It narrows r²SCAN's band gap by 0.58 eV, and the same change turns the 5.09 eV in HSE06 into 4.51 eV.", "All polarisations reach 1 per μm together, at 5.92 eV.", "Up to 13 eV, the mean ε₂, smoothed by 0.1 eV, has 5 peaks, of which the lowest in energy and the most prominent are 7.1 at 6.2 eV, 5.8 at 8.3 eV, 3.0 at 9.7 eV and 2.3 at 10.5 eV.", "Without the coupling, by the same functional and shift, absorption would reach 1 per μm at 6.48 eV, which is 1.39 eV above its band gap of 5.09 eV; the spread between polarisations would be 0.41 eV; the index at 589 nm would be 1.68; the Abbe number would be 43.4; a film's efficiency would be 0.0%.", "The remaining notes are on the crystal's structure and ground state.", "The crystal lies 15 meV per atom above another structure of this formula, one from our own calculations in space group P3."]}, "run_times": {"this_property": ["r²SCAN single point (6 atoms, 96 k-points): 4 s on 4 vCPUs (AMD EPYC).", "HSE06 single point (6 atoms, 64 k-points): 5 s on 16 vCPUs (AMD EPYC).", "r²SCAN+SOC single point with band energies (6 atoms, 96 k-points, with a search for the band edges over many further k-points): 5 s on 16 vCPUs (AMD EPYC).", "r²SCAN+SOC single point with independent-particle optics (6 atoms, 245 k-points, 52,920-point k-mesh for the optics, 90 bands): 6.3 min on 16 vCPUs (AMD EPYC).", "r²SCAN single point with independent-particle optics (6 atoms, 245 k-points, 52,920-point k-mesh for the optics, 45 bands): 58 s on 16 vCPUs (AMD EPYC).", "r²SCAN single point with independent-particle optics (6 atoms, 245 k-points, 45 bands, k·p interpolation between the k-points): 10 s on 4 vCPUs (AMD EPYC).", "Together these used 2.0 vCPU-hours."]}}